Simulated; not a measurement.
{"formula": "Mn2VGe", "space_group": "Fm-3m", "property": "magnetic ground state among collinear orders", "method": {"name": "r²SCAN", "program": "dft", "known_error": "On metals of V to Ni other than oxides and halides in our tests, it told rightly whether a magnet has a net moment or is an antiferromagnet in 82 of 96, made strong magnets' net moments 14% too large on average, and gave moments to 13 of 22 that have no magnetic order. Its competing phases and elements may have used any of our builds. Put on one zero, their energies agreed within 0.13 meV per atom in nine of ten, but about one magnetic run in fifty ended in another state."}, "notes": ["The moments are spins alone, and a site's is that within a sphere whose radius is about 0.4 of its atom's shortest bond.", "The polarisation is averaged over about 0.1 eV.", "Moments that are too large can reverse the polarisation's sign, as they do in iron.", "In our tests r²SCAN made most magnetic metals' net moments too large, a few by over half. A weak moment can be several times too large, and even a large one may not be real.", "r²SCAN's large moments on Mn made several metals' volumes over 5% too large in our tests."], "caution": "Some of these results are doubtful; see the notes after them.", "structure": {"cell": {"a": 6.057}, "sites": [["Mn", "8c", 0.25, 0.25, 0.25], ["V", "4a", 0, 0, 0], ["Ge", "4b", 0.5, 0.5, 0.5]], "relaxed_in": "r²SCAN", "starting_structure": "a calculated one from the Materials Project"}, "values": {"magnetic_order": "ferrimagnetic", "kind_of_order_is_decided_in_this_method": true, "net_moment_μB_per_formula_unit": 4.93, "magnetisation_T": 1.03, "site_moments_μB": {"Mn": 3.48, "V": -1.89}, "spin_polarisation_at_fermi_level_percent": 46, "list_of_orders": [{"order": "the ground state's order (spins opposed in all of the Mn–V pairs at 2.62 Å and none of the Mn–Mn pairs at 3.03 Å)", "energy_meV_per_magnetic_atom": 0}, {"order": "spins opposed in 3/4 of the Mn–V pairs at 2.62 Å and half of the Mn–Mn pairs at 3.03 Å (0.8 μB on V)", "energy_meV_per_magnetic_atom": 201}, {"order": "spins opposed in 2/3 of the Mn–Mn pairs at 3.03 Å (no moment on V)", "energy_meV_per_magnetic_atom": 207}, {"order": "the ground state's order (spins opposed in all of the Mn–V pairs at 2.62 Å and none of the Mn–Mn pairs at 3.03 Å) with other moments on Mn and V", "energy_meV_per_magnetic_atom": 338}]}, "ground_state": {"method": "r²SCAN", "program": "dft", "energy_above_hull_meV_per_atom": 0}, "notes_on_the_results": {"notes": ["By their coarse meshes of k-points, the list's energies can be several meV off.", "Spins are opposed in all of the Mn–V pairs at 2.62 Å and in none of the Mn–Mn pairs at 3.03 Å.", "This is the lowest state found from eight collinear starts. The list's distances and energies, per Mn or V atom, are from rougher runs with fewer k-points, on the structure relaxed from parallel spins. Some spins of a parallel start turned over by themselves, so there is no relaxed parallel state to compare with. The list leaves out further states, from +259 up."]}}